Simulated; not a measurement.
{"property": "capture of carriers at a defect's level", "host": "monoclinic HfO₂", "formula": "HfO2", "space_group": "P2_1/c", "defect": "Sn on a site of Hf next to an interstitial H", "symbol": "Sn_Hf–H_i", "level": "(0/-1)", "method": "Every value is calculated by DFT, and not measured, in our plane-wave PAW DFT code. Each is under its method's name: the screened hybrid HSE06; DD-r²SCAN, which is r²SCAN with a share of 1/ε∞ = 0.22 of unscreened exact exchange; the middle-range hybrid HISS; or plain r²SCAN, whose gap is too narrow. The cell has 144 sites, on r²SCAN's lattice, with one mean-value k-point and smooth cutoffs centred on 510 eV (HSE06 and HISS) and 540 eV (DD-r²SCAN and r²SCAN). Each charge's start came from a search of many sites, shapes and spins in r²SCAN and HSE06, on an earlier build. HSE06 relaxed those starts. To find two states that a downhill path joins, one charge's structure is then given the other charge and relaxed. Each method relaxed both states at those spins, and followed each along the line through the minima, with closed shells kept unpolarised. Lower electronic states were searched for at both minima's structures, and not at the other points. The points take a looser SCF tolerance than the default, which moved a test's energy by under 0.2 meV. Where the carrier leaves its orbital on the defect, the difference of the two curves is extended as a straight line. Levels have Kumagai and Oba's correction (Phys. Rev. B 89, 195205), and count from that method's own band edges. The ions beyond the cell are added, as a second vibration that a point charge displaces, to the relaxation energies, Huang–Rhys factors, light, barriers and cross-sections. Cross-sections follow Alkauskas, Yan and Van de Walle (Phys. Rev. B 90, 075202), on each method's anharmonic curves. All take HSE06's electron–phonon coupling with the bands within 26 meV of the edge, uncorrected for the cell's charge, and a point charge's Sommerfeld factor at HSE06's harmonic mean mass. That analysis is by our own code. There is no spin–orbit coupling, dispersion term, vibrational entropy or narrowing of the gap by vibrations.", "lab_check": {"result": "This kind missed most of the marks that were set before it was compared with measurements. Only its levels passed. The figures are HSE06's, mostly for Si, Ge and GaN, and no gate oxide or silicon nitride was checked.", "levels": "Passed in HSE06 and DD-r²SCAN, and missed in the other two. 55 of 57 were found, and missed by 0.13 eV on average (10% of the gap), and by up to 0.67. DD-r²SCAN's missed by 0.13, HISS's by 0.18 and r²SCAN's by 0.28. Differences within a host missed by 0.14 eV, which is 90% of their mean size, though those over 0.2 eV had the right sign in 93% of pairs. The only three in oxides (Ga₂O₃ and ZnO) were all about 0.4 eV too shallow (34 to 71% of their depth). HSE06's gaps of GaN and AlN are 8% too narrow, and the other hybrids' 5 to 16% too wide. Oxides' gaps may be further off.", "relaxation_energies": "Missed. 20 were too large by 0.17 eV on average (53% of the measured mean), as an offset and not a factor, and the other hybrids' were larger still. In GaN about 0.07 eV of that comes from how the measured ones are defined. Changes within a host were good to 28%, and those over 0.1 eV had the right sign in 96% of pairs. Ten phonon energies were 37% too low, largely as they leave out the ions beyond the cell.", "light": "Missed. All 16 energies were too low, by 0.45 eV on average (17%; DD-r²SCAN's missed by 12% and HISS's by 11%) and by up to 1.3 in ZnO, though changes over 0.2 eV within a host all had the right sign. Ten widths in GaN were within 11% on average, but their order was unreliable.", "cross_sections": "Missed badly. 30 of 44 got a value. The 16 that release under three times their relaxation energy were off by a median factor of 10, and by up to 10⁵. The other 14 were off by a median factor of about 6,000, and by up to 10¹⁰ or more, nearly all too low, as were all 7 at attractive centres.", "barriers": "Missed. The cross-sections' own had a value for only 11, which missed by 0.02 eV on average, or as much as their size. Of the 16 classical barriers on the curves, 8 were under 0.1 eV, and the rest were 0.12 to 2.3 eV. So a high barrier or a small cross-section here doesn't show that the real capture is slow."}, "known_error": "A random sample, of 69 levels of 25 defects, was repeated in HSE06 in a cell about twice as large, at one k-point. In gaps over 2 eV the levels moved by 0.3% of the gap on average, the relaxation energies by 1.5% of their mean and the barriers by 5% of theirs. In narrower gaps those were 1.3%, 7% and 27%, the last mostly in a few cases. Cross-sections typically moved under twofold, but at worst by over 10⁵ (in Ge). By the later, fuller set of those repeats, about one in nine distances between the minima, and one in seven Huang–Rhys factors, moved by 10% or more. Searching 26 crossings in all coordinates changed their barriers by about 20% of their mean, and lowered 5 by over 0.1 eV. In a small cell, VASP's HSE06 repeated 172 sums of the two relaxation energies to 0.3% of their mean in the wider gaps, and to 0.5% in the narrower. In one more it ended in another electronic state, and was 55% higher. A barrier that rests on an extended curve is rough. Searching 61 defects again, with three times the random moves, found a lower state at 7 of their 183 stable charges (4%).", "definitions": "Q is the mass-weighted distance along the straight line from the higher charge's minimum (x = 0) to the lower's (x = 1). A charge's relaxation energy is its energy at the other's structure above its own minimum. Its phonon energy is from the cell's curvature along Q about that minimum, and its Huang–Rhys factor counts the phonons in its relaxation. A barrier on the curves is the least classical energy at which the two states meet, with the carrier at its band's edge. Tunnelling or a crossing off the line can make a real activation energy far lower, and a repulsive centre's field adds to it. Marcus's is (released − λ)²/4λ, for the mean relaxation energy λ, where the two are within twofold. A capture is inverted if it releases more than the final charge's relaxation energy. Light's energies are vertical ones, between the level and that band's edge. They're given where they lie in the gap and both charges keep the carrier on the defect, and don't show that it glows. A width is at half height, for a Gaussian. It takes one vibration along the line for all those in the cell, and so is narrower than they would give wherever soft and stiff ones both take part. A cross-section is for direct capture by many phonons alone, into one final structure, and is the coefficient over √(3kT/m), with the density-of-states mass. It leaves out capture through excited or hydrogen-like states, other vibrations, Auger capture and light, so a real one can be far larger. The carrier is taken to be in its band, though many oxides trap holes by themselves. A host's atom between the sites, with an empty site beside it, has sometimes just swung aside by about 1 Å, with its bonds whole. A small v is a vacancy.", "notes_with_values_in_HSE06_unless_they_name_another_method": ["In this host HSE06 traps a hole with no defect, about 0.11 eV from its band's edge. So a defect binds one only by as much as its level is deeper than that.", "Some of these results are doubtful; see the notes after them."], "band_gap_eV": {"HSE06": 5.72, "DD-r²SCAN": 6.58, "HISS": 6.58, "r²SCAN": 4.59}, "level_above_valence_band_eV": {"HSE06": 4.04, "DD-r²SCAN": 4.6, "HISS": 4.74, "r²SCAN": 3.34}, "distance_between_the_minima_u½Å": {"HSE06": 1.96, "DD-r²SCAN": 2.02, "HISS": 2.03, "r²SCAN": 1.92}, "longest_move_of_an_atom_Å": {"HSE06": 0.18, "DD-r²SCAN": 0.18, "HISS": 0.19, "r²SCAN": 0.17}, "part_of_each_relaxation_energy_from_ions_beyond_the_cell_eV": 0.28, "states": [{"charge": 0, "net_spin_μB": 1, "structure_in_HSE06": "One H lies between the sites, with 1 O at 0.97 Å. One Sn lies on a 7-fold site of Hf, with 7 O at 2.05 to 2.57 Å. Those two atoms are 2.67 Å apart.", "relaxation_energy_eV": {"HSE06": 1.2, "DD-r²SCAN": 1.26, "HISS": 1.33, "r²SCAN": 1.11}, "phonon_energy_meV": {"HSE06": 47, "DD-r²SCAN": 47, "HISS": 48, "r²SCAN": 44}, "Huang_Rhys_factor": {"HSE06": 23.0, "DD-r²SCAN": 24.0, "HISS": 25.0, "r²SCAN": 22.0}}, {"charge": -1, "net_spin_μB": 0, "structure_in_HSE06": "One H lies between the sites, with 1 O at 0.97 Å. One Sn lies on a 7-fold site of Hf, with 7 O at 2.12 to 2.65 Å and 1 H at 2.73 Å. Those two atoms are 2.73 Å apart.", "relaxation_energy_eV": {"HSE06": 1.14, "DD-r²SCAN": 1.2, "HISS": 1.27, "r²SCAN": 1.01}, "phonon_energy_meV": {"HSE06": 43, "DD-r²SCAN": 43, "HISS": 44, "r²SCAN": 42}, "Huang_Rhys_factor": {"HSE06": 23.0, "DD-r²SCAN": 25.0, "HISS": 26.0, "r²SCAN": 21.0}}], "electron_capture": {"reaction": "Sn_Hf–H_i(0) + e⁻ → Sn_Hf–H_i(-1)", "centre": "neutral", "energy_released_eV": {"HSE06": 1.68, "DD-r²SCAN": 1.98, "HISS": 1.83, "r²SCAN": 1.25}, "barrier_on_the_curves_eV": {"HSE06": 0.08, "HISS": 0.08, "r²SCAN": 0.02}, "Marcus's_barrier_eV": {"HSE06": 0.06, "DD-r²SCAN": 0.11, "HISS": 0.05, "r²SCAN": 0.01}, "emitted_light_eV": {"HSE06": 0.54, "DD-r²SCAN": 0.78, "HISS": 0.56, "r²SCAN": 0.23}, "its_width_at_0_K_eV": {"DD-r²SCAN": 0.57}, "absorbed_light_that_frees_the_carrier_eV": {"HSE06": 2.88, "DD-r²SCAN": 3.24, "HISS": 3.16, "r²SCAN": 2.36}, "direct_multiphonon_cross_section_at_300_K_cm²": {"HSE06": 3e-15, "DD-r²SCAN": 4.9e-16, "HISS": 3.1e-15, "r²SCAN": 1.3e-14}, "its_range_among_the_hybrids_in_decades": 0.8, "in_HSE06": {"coupling_eV_per_u½Å": 0.041, "coupling_taken_at": "Sn_Hf–H_i(-1)", "Sommerfeld_factor_at_300_K": 1.0, "coefficient_at_300_K_cm³_per_s": 2.8e-08, "cross_section_cm²": {"150 K": 3.1e-15, "450 K": 3.3e-15}, "its_activation_energy_near_300_K_eV": 0.0}}, "hole_capture": {"reaction": "Sn_Hf–H_i(-1) + h⁺ → Sn_Hf–H_i(0)", "centre": "attractive", "energy_released_eV": {"HSE06": 4.04, "DD-r²SCAN": 4.6, "HISS": 4.74, "r²SCAN": 3.34}, "barrier_on_the_curves_eV": {"DD-r²SCAN": "over 2.5", "HISS": "over 2.5"}, "Marcus's_barrier_eV": {"HSE06": 1.75, "DD-r²SCAN": 2.31, "HISS": 2.28, "r²SCAN": 1.22}, "emitted_light_eV": {"HSE06": 2.84, "DD-r²SCAN": 3.34, "HISS": 3.41, "r²SCAN": 2.23}, "its_width_at_0_K_eV": {"HSE06": 0.59, "DD-r²SCAN": 0.6, "HISS": 0.62, "r²SCAN": 0.57}, "absorbed_light_that_frees_the_carrier_eV": {"HSE06": 5.18, "DD-r²SCAN": 5.8, "HISS": 6.01, "r²SCAN": 4.35}, "doubts_on_the_cross_section": "In HSE06 the capture releases over three times its relaxation energy, where one vibration gives far too little, and other routes usually take over. An attractive centre often captures much faster through its hydrogen-like states.", "direct_multiphonon_cross_section_at_300_K_cm²": {"HSE06": "under 1e-24", "DD-r²SCAN": "under 1e-24", "HISS": "under 1e-24", "r²SCAN": 1.1e-24}, "in_HSE06": {"coupling_eV_per_u½Å": 0.0084, "coupling_taken_at": "Sn_Hf–H_i(0)", "Sommerfeld_factor_at_300_K": 15.0}}, "agreement_between_methods": {"the_level_lies": {"in the gap's upper half": "HSE06, DD-r²SCAN, HISS and r²SCAN"}, "the_lower_barrier_on_the_curves_is": {"the electron's": "HSE06, DD-r²SCAN, HISS and r²SCAN"}, "the_electron's_capture_is": {"inverted": "HSE06, DD-r²SCAN, HISS and r²SCAN"}, "the_hole's_capture_is": {"inverted": "HSE06, DD-r²SCAN, HISS and r²SCAN"}, "range_of_λ_among_the_hybrids_as_percent_of_its_mean": 10}, "atoms_in_HSE06": {"orbital_that_takes_the_carrier": "By Löwdin's projections at x = 0.5 and one k-point, which can make like atoms differ, it has 50% on Sn1 (mostly s), 7% on O6 (mostly p) and 6% on O3 (mostly p), and 2% on the half of the atoms that is furthest from the defect.", "bonds_and_near_distances_that_change_most_Å_from_0_to_-1": ["O8–Sn1 2.333 → 2.546", "O5–Sn1 2.175 → 2.348", "O6–Sn1 2.234 → 2.382", "O4–Sn1 2.160 → 2.274", "Hf3–O6 2.168 → 2.085", "O3–Sn1 2.048 → 2.117"], "columns": "atom | place at x = 0, in Å from the defect's middle | move to x = 1, in Å | moments at x = 0 and 1, in μB | Bader charges likewise", "nearest_atoms": ["H1 | 0.35 1.28 -0.09 | 0.00 0.07 0.00 | 0.00 0.00 | 0.59 0.59", "Sn1 | -0.35 -1.28 0.09 | 0.05 -0.01 -0.06 | 0.41 0.00 | 2.10 1.56", "O1 | 0.77 0.59 -0.62 | 0.02 0.09 -0.01 | 0.06 0.00 | -1.31 -1.32", "O2 | 1.37 2.95 0.27 | 0.02 0.04 -0.01 | 0.00 0.00 | -1.37 -1.38", "O3 | 1.47 -2.20 0.30 | 0.11 -0.01 0.03 | 0.07 0.00 | -1.35 -1.36", "O4 | 0.39 -0.48 1.95 | 0.02 0.02 0.07 | 0.04 0.00 | -1.35 -1.36", "O5 | -1.49 -2.74 1.23 | -0.10 -0.07 0.04 | 0.04 0.00 | -1.39 -1.39", "O6 | -1.08 -2.68 -1.49 | -0.08 -0.10 -0.12 | 0.09 0.00 | -1.38 -1.39", "O7 | -0.99 2.60 -1.42 | 0.00 0.02 0.00 | 0.00 0.00 | -1.41 -1.42", "O8 | -2.02 0.04 1.05 | -0.10 0.08 0.08 | 0.06 0.00 | -1.40 -1.40", "Hf1 | 2.69 1.52 -0.45 | 0.01 0.01 0.00 | 0.01 0.00 | 2.75 2.75", "O9 | -1.40 2.50 1.18 | 0.03 0.02 -0.01 | 0.00 0.00 | -1.42 -1.42", "O10 | -1.54 0.02 -1.77 | -0.05 0.05 -0.07 | 0.05 0.00 | -1.39 -1.39", "Hf2 | 0.04 1.07 -2.68 | 0.00 0.01 0.00 | 0.01 0.00 | 2.77 2.76", "Hf3 | 0.06 -4.14 -2.61 | -0.01 0.00 -0.01 | 0.01 0.00 | 2.77 2.77"]}, "curves_in_HSE06": {"columns": "x | Q in u½Å | the cell's energy in eV above its own minimum, of Sn_Hf–H_i(0) | of Sn_Hf–H_i(-1). Brackets mark a point that the curve leaves out, as one charge's electrons are changing their state there or before it, and a dash one that wasn't obtained.", "points": ["-1.87 | -3.67 | 2.841 | –", "-1.20 | -2.34 | 1.316 | (3.123)", "-0.77 | -1.51 | 0.593 | (2.363)", "-0.38 | -0.74 | 0.146 | 1.566", "0.00 | 0.00 | 0.000 | 0.857", "0.25 | 0.49 | 0.061 | 0.488", "0.50 | 0.98 | 0.240 | 0.218", "0.75 | 1.47 | 0.529 | 0.054", "1.00 | 1.96 | 0.919 | 0.000", "1.40 | 2.74 | 1.736 | 0.136", "1.84 | 3.61 | 2.875 | 0.590", "2.31 | 4.53 | 4.299 | 1.385", "2.82 | 5.53 | 6.033 | 2.581"]}, "host_crystal": {"primitive_cell_Å": ["5.1136 0.0000 -0.0068", "0.0000 5.1816 0.0000", "-0.8647 0.0000 5.2237"], "supercell_matrix": [[-1, 2, -1], [1, 2, 1], [2, -1, -1]], "nearest_image_Å": 12.4, "means_over_directions_in_r²SCAN": {"optical_permittivity": 4.55, "static_permittivity": 17.6, "mean_longitudinal_optical_phonon_meV": 83}, "masses_of_one_band_and_valley_in_HSE06": {"electron": {"density_of_states": 1.6, "harmonic_mean": 1.3}, "hole": {"density_of_states": 3.1, "harmonic_mean": 2.7}}}, "notes_on_the_results": {"notes_with_values_in_HSE06_unless_they_name_another_method": ["Sn_Hf–H_i(0) is never the lowest charge (a negative U), by at least 0.41 eV: +1 and -1 are equal at 4.05 eV from the valence band's edge.", "This Sn_Hf–H_i(-1) lies 0.41 eV above the lowest that was found at that charge, and so is metastable. The level between the two charges' lowest states is at 3.63 eV from the valence band's edge."]}, "run_times": ["HSE06 relaxation and search for lower electronic states in our DFT code, 4 runs (145 atoms): 29 to 39 s each on one H100.", "HSE06 in our DFT code: both charges' relaxations, the points of both curves, and the searches for lower electronic states (145 atoms): 224 s on one H100.", "HSE06 relaxation of the perfect supercell, and band edges in the primitive cell, in our DFT code (144 atoms): 19 s on one H200.", "HSE06 electron–phonon couplings with the band edges in our DFT code (145 atoms): 165 s on one H100.", "DD-r²SCAN in our DFT code: both charges' relaxations, the points of both curves, and the searches for lower electronic states (145 atoms): 277 s on one H100.", "DD-r²SCAN relaxation of the perfect supercell, and band edges in the primitive cell, in our DFT code (144 atoms): 17 s on one H200.", "HISS in our DFT code: both charges' relaxations, the points of both curves, and the searches for lower electronic states (145 atoms): 275 s on one H100.", "HISS relaxation of the perfect supercell, and band edges in the primitive cell, in our DFT code (144 atoms): 49 s on one H200.", "r²SCAN in our DFT code: both charges' relaxations, the points of both curves, and the searches for lower electronic states (145 atoms): 1,373 s on 32 vCPUs (AMD EPYC 9755).", "r²SCAN relaxation of the perfect supercell, and band edges in the primitive cell, in our DFT code (144 atoms): 20 s on 32 vCPUs (AMD EPYC)."]}